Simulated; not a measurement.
{"formula": "Y2C", "space_group": "R-3m", "property": "relaxed structure and ground state", "method": {"name": "LAK", "program": "VASP 6.6.1", "in_general": "The crystal is relaxed with density functional theory in VASP, a plane-wave PAW code, using LAK, a meta-GGA functional, with spin. DFT starts from a learned potential's guess (PET-MAD or PET-OMat) where that lies near the starting structure, and from the starting structure too where the guess goes far. A few collinear magnetic orders are tried wherever a moment survives, and the relaxation keeps the starting symmetry unless such an order lowers it. All this is at 0 K, for perfectly ordered crystals, without zero-point energy, spin–orbit coupling, a Hubbard U or long-range dispersion forces. VASP gives the energies, forces and stresses, and our own optimiser moves the atoms and the cell, with the stress corrected for the finite cutoff."}, "structure": {"cell": {"a": 3.655, "c": 18.435}, "sites": [["Y", "6c", 0, 0, 0.2599], ["C", "3a", 0, 0, 0]], "relaxed_in": "LAK", "starting_structure": "a measured one from the Crystallography Open Database", "before_relaxation": {"space_group": "R-3m", "cell": {"a": 3.625, "c": 17.964}, "sites": [["Y", "6c", 0, 0, 0.2579], ["C", "3a", 0, 0, 0]]}}, "values": {"volume_Å3_per_atom": 23.69, "density_g_per_cm3": 4.43, "formation_energy_eV_per_atom": -0.305, "band_gap_eV": 0.0, "magnetic_order": "ferromagnetic", "net_spin_moment_μB_per_formula_unit": 0.2, "largest_atomic_spin_moment_μB": 0.03}, "measured": ["Measured at an unlisted temperature: a = 3.625 Å and c = 17.964 Å (Maehlen et al., Journal of Alloys and Compounds 351, 151, 2003; COD 1531888). The relaxed volume is 4.3% larger. In the measured cell, the relaxed fractional coordinates put every atom within 0.04 Å of its measured place."], "notes_on_the_results": {"notes": ["Relaxed Y₂C: space group R-3m, 3 atoms in the primitive cell, 23.69 Å³ per atom, 4.43 g/cm³", "Neighbours: Y has 3 C at 2.51 Å and 9 Y (3 at 3.43 and 6 at 3.65 Å). C has 6 Y at 2.51 Å [CY₆ octahedron, angles 86 to 94°].", "The strongest bonds, judged by their lengths, form layers, and the shortest contact between those is Y–Y at 4.03 Å.", "Formation energy: −0.305 eV per atom, from hcp Y (space group P6_3/mmc, ferromagnetic in LAK, unlike the real metal) and graphite (space group P6_3/mmc).", "Magnetism: ferromagnetic, with a net moment of 0.20 μB per formula unit (μ₀M = 0.033 T). It lies between the atoms. DFT often gives a metal weak moments that the real one lacks, so these may not be real.", "This is the lowest state found from two collinear starts. On the structure relaxed from parallel spins, rougher runs with fewer k-points give the states these energies in meV per Y: parallel, 0; no moments, +4.8. With each relaxed and with the full k-points, the best other state lies 4.7 meV per Y higher. Most of the moment lies outside the spheres of the atoms that count as magnetic, so these energies aren't couplings between those atoms' spins, and aren't counted as such.", "Band gap (LAK): none, so it is a metal. The density of states at the Fermi level, averaged over about 0.1 eV, is 0.43 per eV per atom. Its spin polarisation is 15%, in favour of the minority spin. It isn't a half-metal: the majority spin has a gap of 0.09 eV, but the Fermi level lies 0.26 eV above it."]}, "run_times": {"this_calculation": ["VASP, LAK single point, 3 runs (3 atoms, light settings): from 34 s (64 k-points, spin-polarised) to 94 s (432 k-points, spin-polarised) on 4 vCPUs, summing to 2.9 min.", "The learned potential PET-OMat, finite-difference Hessian to precondition DFT's relaxation, 4 runs (3 atoms): 8 to 11 s each on 4 vCPUs (Intel Xeon), summing to 37 s.", "VASP, LAK relaxation, 3 runs (3 atoms): from 2.8 min (338 k-points, spin-polarised, 5 steps) to 8.4 min (1,728 k-points, spin-polarised, 3 steps) on 16 vCPUs (AMD EPYC), summing to 15 min.", "VASP, LAK relaxation (3 atoms, 256 k-points, 4 steps): 2.9 min on 4 vCPUs (AMD EPYC).", "VASP, LAK single point with band energies (3 atoms, 1,728 k-points, bands at 225 k-points, spin-polarised): 3.7 min on 16 vCPUs (AMD EPYC).", "Together these used 5.5 vCPU-hours."]}}